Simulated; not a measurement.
{"film": "amorphous In–Ga–Zn oxide (In:Ga:Zn = 5:1:6)", "defect": "one Cl in place of an O", "method": "Plane-wave PAW DFT in our DFT code, at the one k-point (¼, ¼, ¼) and at the film's own fixed lattice. r²SCAN found the structures, with the middle of a smooth cutoff at 330 eV in the searches and then at 540 eV. HSE06, DD-PBE0 and HISS are single points at those structures, at 510 eV. DD-PBE0 has 1/ε∞ = 0.256 of exact exchange, by the film's calculated ε∞, and HISS is a double range-separated hybrid. An even number of electrons was relaxed without spin, and then tested for a lower magnetic state in r²SCAN, but not in the hybrids. \"HSE06, relaxed\" is no single point, but has each structure converged again in HSE06. At each charge DFT relaxed starting structures about the site. Where a first round of those gave a form of the wanted sort, with an even number of electrons, a learned potential proposed more. The lowest form of that sort was taken, which needn't be the lowest in the cell. Where hops were searched, it then settled, step by step, into any lower minimum that it reaches with its charge kept, either over less than 0.2 eV or, if that minimum is no hop away, by a way no higher than its lowest hop. The film wasn't annealed about it. At +1 it's the ion Cl⁻ at the chosen O's site, or within 2.5 Å of it. At −1, r²SCAN searched for a form that traps two further electrons on metals, of which one lies within 4.2 Å of that site or of the ion. Where there is none, or the level (+1/−1) lies over the conduction edge, it's a shallow donor as far as this search shows, and any such trap is at most metastable. Its starts had the ion at or beside its site, so that form and level are for an ion that has had no time to diffuse away. Parting into a neutral vacancy and a distant ion is often lower, and is estimated apart, where both were calculated. That adds the vacancy's formation energy to that of the added ion that is its cell's lowest in r²SCAN, with no interaction or barrier. Charge 0 wasn't searched, since all three traps of one electron that we tested gave it to the band in a larger cell. A formation energy has the Fermi level at the same method's conduction edge, counts Cl from ½Cl₂ and O from ½O₂ at rest, and has Kumagai and Oba's correction for a charge's images. A level (q/q′) is the Fermi level at which those charges' lowest forms tie. Unless they say otherwise, levels are counted from the same method's conduction edge in the perfect cell, with its atoms at rest, so a positive one is in the band. The valence edge is that cell's highest filled level, and a level under it means that the holes would rather be in the band. Two charges' forms may lie at different places, and what is calculated from both then includes the energy of that move. A site that has no such form, as one that traps nothing, has no value. Two sites that lead to one form count once. Each quantity is over the sites that have it in all the methods shown, if there are at least four, and a method that lacks over a fifth of its sites isn't shown. Any groups are by the metals about the defect's anion, or for a level or a filling about the O that was taken out.", "film's_making": "The film is modelled by 7 cubic, periodic and stoichiometric cells of 162 atoms, with no surface and no hydrogen of their own. A learned potential cooled each from a melt, at 10 K/ps from 1,900 to 700 K, at no pressure. 1 more of this film's cells was dropped for beginning to crystallise. r²SCAN relaxed the cells to zero pressure, though a cube keeps a shear stress of about 1 GPa, and aged them: it put a vacancy (neutral, and +2) or a proton at each O, or a hydride beside each metal atom, relaxed, undid that and relaxed again, and kept any form that was over 0.04 eV lower with no O–O or metal–metal bond. A wider search can still find lower ones. A sputtered or ALD film isn't made so, and its structure may differ.", "known_errors": {"levels": "At 30 sites of ten such defects in three compositions, r²SCAN's search was repeated with up to twice the starts and other random shakes. Of their 55 forms, 51 kept their energy within 0.05 eV. The other four differed by 0.3 to 0.5 eV (20 to 35% of r²SCAN's mean gap), two each way, so a search can miss a lower form. The two that fell were among the five traps beside F or Cl, so the level (+1/−1) may well be too high, there by 0.15 eV. In cells four times as large, relaxed again in r²SCAN at the lower cutoff and with no new search, 55 formation energies moved by 0.13 eV, and 39 levels by 0.12 (root mean squares; both about 9% of that gap). Those of charged added O, of two holes and of two trapped electrons moved by up to 0.5. At the same structures, 16 r²SCAN levels differed in VASP by 0.04 eV, and 47 formation energies by 0.08 (root mean squares; 3 and 6% of that gap). At 15 sites this defect's formation energy at +1 was higher there, by 0.13 eV (9%) on average, for a reason that we haven't traced. From each method's conduction edge, 27 two-electron levels of added O, and of N, F or Cl in an O's place, lay on average 0.60 eV higher in r²SCAN than in the RPA with G₀W₀'s edge, and 0.42 higher in HSE06 (20 and 14% of G₀W₀'s gap). DD-PBE0's and HISS's differed from the RPA's by 2 and 4% of it (root mean squares)."}, "lab_check": {"levels": "No energy or level of this defect in an amorphous film was compared with a measurement, so those and their trends with composition are unchecked. In crystals, the enthalpies of making ZnCl₂, GaCl₃ and InCl₃ from their metals' oxides and Cl₂, with O₂ given off, were compared with measured ones, at 298 K and with r²SCAN's harmonic modes. HSE06's were 0.06 eV off for each Cl (a root mean square; 25% of these small enthalpies), within our bar of 0.2 eV, r²SCAN's 28%, DD-PBE0's 24% and HISS's 9%. HSE06's changes between metals were off by 12% of the measured changes, within our bar of 50%. None has dispersion, which would lower these open crystals, so errors may cancel there. HSE06's gap of amorphous InGaZnO₄ is 21% under measured ones, and DD-PBE0's and HISS's are 8 to 9% over."}, "density_g/cm³": 6.14, "sites": "7 in 7 cells, each an O that was chosen at random, apart from its cell's others", "of_which_are_in_a_lower_form_of_their_cell,_to_which_the_defect_led,_and_needn't_be_typical": 1, "of_which_had_their_hops_searched,_and_so_could_settle_lower": 7, "mean_gap_eV": {"r²SCAN": 1.04, "HSE06": 2.12, "DD-PBE0": 2.87, "HISS": 3.01, "HSE06, relaxed": 2.19}, "sites_with_a_form_from_r²SCAN's_search,_by_charge": {"+1": 7, "−1": 5}, "sites_with_no_trap_for_further_electrons_at_the_defect_in_r²SCAN,_which_alone_searched_them": 2, "sites_with_both_even_charges,_by_the_stablest_at_the_conduction_edge": {"r²SCAN": {"+1": 5}, "HSE06": {"+1": 5}, "DD-PBE0": {"+1": 5}, "HISS": {"+1": 5}, "HSE06, relaxed": {"+1": 5}}, "the formation energy at charge +1, in eV": {"sites": 7, "mean": {"r²SCAN": 0.85, "HSE06": 1.16, "DD-PBE0": 1.48, "HISS": 1.59, "HSE06, relaxed": 1.2}, "standard_deviation": {"r²SCAN": 0.41, "HSE06": 0.4, "DD-PBE0": 0.4, "HISS": 0.42, "HSE06, relaxed": 0.39}, "least": {"r²SCAN": 0.22, "HSE06": 0.64, "DD-PBE0": 0.95, "HISS": 1.11, "HSE06, relaxed": 0.67}, "most": {"r²SCAN": 1.46, "HSE06": 1.78, "DD-PBE0": 2.1, "HISS": 2.22, "HSE06, relaxed": 1.81}, "note": "At 2 of the 7 sites r²SCAN found no trap for further electrons at the defect."}, "the Fermi level at which the ion at charge +1 would take two electrons and part into a neutral vacancy and a distant ion, from the conduction edge, in eV": {"sites": 6, "mean": {"r²SCAN": 0.86, "HSE06": 0.67, "DD-PBE0": 0.35, "HISS": 0.39, "HSE06, relaxed": 0.63}, "standard_deviation": {"r²SCAN": 0.29, "HSE06": 0.31, "DD-PBE0": 0.31, "HISS": 0.35, "HSE06, relaxed": 0.3}, "least": {"r²SCAN": 0.53, "HSE06": 0.31, "DD-PBE0": -0.02, "HISS": -0.04, "HSE06, relaxed": 0.28}, "most": {"r²SCAN": 1.28, "HSE06": 1.06, "DD-PBE0": 0.75, "HISS": 0.77, "HSE06, relaxed": 1.01}, "note": "At 2 of the 6 the vacancy is shallow in r²SCAN."}, "the energy of filling the same site's vacancy from ½Cl₂, from charge 0 to +1, with electrons at the conduction edge, in eV": {"sites": 6, "mean": {"r²SCAN": -2.34, "HSE06": -1.85, "DD-PBE0": -1.56, "HISS": -1.86, "HSE06, relaxed": -1.8}, "standard_deviation": {"r²SCAN": 0.39, "HSE06": 0.41, "DD-PBE0": 0.41, "HISS": 0.48, "HSE06, relaxed": 0.39}, "least": {"r²SCAN": -2.71, "HSE06": -2.27, "DD-PBE0": -1.97, "HISS": -2.31, "HSE06, relaxed": -2.22}, "most": {"r²SCAN": -1.72, "HSE06": -1.2, "DD-PBE0": -0.9, "HISS": -1.12, "HSE06, relaxed": -1.17}}, "the energy of filling the same site's vacancy from ½Cl₂, from charge +2 to +1, with electrons at the conduction edge, in eV": {"sites": 6, "mean": {"r²SCAN": -1.7, "HSE06": -1.62, "DD-PBE0": -1.98, "HISS": -2.29, "HSE06, relaxed": -1.65}, "standard_deviation": {"r²SCAN": 0.3, "HSE06": 0.33, "DD-PBE0": 0.33, "HISS": 0.43, "HSE06, relaxed": 0.34}, "least": {"HSE06": -1.94, "DD-PBE0": -2.3, "HISS": -2.75, "HSE06, relaxed": -2.0}, "most": {"r²SCAN": -1.17, "HSE06": -1.1, "DD-PBE0": -1.46, "HISS": -1.75, "HSE06, relaxed": -1.14}}, "the level (+1/−1) from the conduction edge, in eV": {"sites": 5, "mean": {"r²SCAN": 1.15, "HSE06": 0.99, "DD-PBE0": 0.67, "HISS": 0.72, "HSE06, relaxed": 0.95}, "standard_deviation": {"r²SCAN": 0.26, "HSE06": 0.29, "DD-PBE0": 0.29, "HISS": 0.33, "HSE06, relaxed": 0.28}, "least": {"r²SCAN": 0.76, "HSE06": 0.57, "DD-PBE0": 0.25, "HISS": 0.25, "HSE06, relaxed": 0.52}, "most": {"r²SCAN": 1.4, "HSE06": 1.24, "DD-PBE0": 0.92, "HISS": 1.0, "HSE06, relaxed": 1.19}, "note": "It leaves out the 2 at which r²SCAN found no trap. At 4 of the 5 the trap is shallow in r²SCAN, and a larger cell may not hold it."}, "the formation energy at charge −1, in eV": {"sites": 5, "mean": {"r²SCAN": 3.2, "HSE06": 3.19, "DD-PBE0": 2.87, "HISS": 3.11, "HSE06, relaxed": 3.14}, "standard_deviation": {"r²SCAN": 0.45, "HSE06": 0.42, "DD-PBE0": 0.42, "HISS": 0.43, "HSE06, relaxed": 0.41}, "least": {"r²SCAN": 2.65, "HSE06": 2.78, "DD-PBE0": 2.46, "HISS": 2.73, "HSE06, relaxed": 2.74}, "most": {"r²SCAN": 3.85, "HSE06": 3.86, "DD-PBE0": 3.53, "HISS": 3.81, "HSE06, relaxed": 3.77}, "note": "Those that have it needn't be typical. At 2 of the 7 sites r²SCAN found no trap for further electrons at the defect. At 4 of the 5 the trap is shallow in r²SCAN, and a larger cell may not hold it."}}